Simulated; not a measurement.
{"formula": "LaScO3", "space_group": "P6_3/mmc", "property": "elastic stiffness", "method": {"name": "r²SCAN, from the stresses under strains of about 1% with the atoms relaxed, at 0 K", "program": "dft", "known_error": "In our tests of r²SCAN on semiconductors and insulators without moments, the bulk modulus was typically 6% from the measured one (167 crystals), and the shear modulus 4%, mostly too high (57)."}, "notes": ["The constants are the independent ones, in Voigt's notation, with x along a and y in the plane of a and b.", "The first three moduli are a polycrystal's, as Hill's means of Reuss's and Voigt's bounds, and they give the sound speeds and the Debye temperature. The hydrostatic bulk modulus is a single crystal's, in the limit of zero pressure. The minimum conductivity is Cahill's estimate of what vibrations alone would carry in the same solid fully disordered, at high temperature, and isn't the crystal's.", "An elastically stable crystal can still have unstable vibrations.", "The remaining notes are on the crystal's structure and ground state.", "The gap in r²SCAN is typically 20 to 30% too narrow, by our tests."], "structure": {"cell": {"a": 3.759, "c": 12.324}, "sites": [["La", "2a", 0, 0, 0], ["Sc", "2c", "1/3", "2/3", 0.25], ["O", "2b", 0, 0, 0.25], ["O", "4f", "1/3", "2/3", 0.0859]], "relaxed_in": "r²SCAN", "starting_structure": "a calculated one from the Alexandria database"}, "values": {"bulk_modulus_GPa": 148, "shear_modulus_GPa": 63.1, "young_modulus_GPa": 166, "poisson_ratio": 0.31, "elastically_stable": true, "elastic_constants_GPa": {"C11": 220, "C12": 117, "C13": 110, "C33": 216, "C44": 82.2}, "density_g_per_cm3": 5.11, "hydrostatic_bulk_modulus_GPa": 148, "bulk_modulus_bounds_GPa": [148, 148], "shear_modulus_bounds_GPa": [61.6, 64.6], "universal_anisotropy_index": 0.24, "bulk_over_shear_modulus": 2.34, "young_moduli_along_x_y_z_GPa": [142, 142, 144], "linear_compressibilities_along_x_y_z_per_TPa": [2.18, 2.18, 2.41], "longitudinal_sound_speed_km_per_s": 6.74, "transverse_sound_speed_km_per_s": 3.51, "mean_sound_speed_km_per_s": 3.93, "debye_temperature_K": 474, "minimum_lattice_thermal_conductivity_W_per_m_K": 1.3}, "measured": ["Measured on LaScO3 (perovskite, Pnma): density 5.786 g/cm³ (from unit-cell volume)."], "ground_state": {"method": "r²SCAN", "program": "dft", "energy_above_hull_meV_per_atom": 105, "magnetic_order": "none"}, "notes_on_the_results": {"notes": ["The remaining notes are on the crystal's structure and ground state.", "The crystal lies 105 meV per atom above another structure of this formula, a measured one (COD 1532823) in space group Pnma."]}, "run_times": {"this_property": ["r²SCAN relaxation in a fixed cell for the elastic constants, 2 runs (10 atoms, 192 k-points, 3 steps): 15 s each on 4 vCPUs (AMD EPYC).", "r²SCAN relaxation in a fixed cell for the elastic constants, 2 runs (10 atoms, 192 k-points, 4 steps): 10 to 11 s each on 16 vCPUs (AMD EPYC).", "Together these used 7.6 vCPU-minutes."]}}